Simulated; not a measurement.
{"formula": "CaIn4Ga2", "space_group": "Cmmm", "property": "electric field gradients and quadrupole couplings", "method": {"name": "r²SCAN", "program": "dft", "known_error": "In our tests on 74 crystals, 83 quadrupole couplings of various elements lay typically 10% from the measured ones, and within 25% four times in five, though small ones can be far off."}, "notes": ["The gradients are for atoms at rest. Vzz is the tensor's principal value of largest size. A coupling is the size of eQVzz/h, for the isotope's tabulated quadrupole moment Q (Stone, IAEA, INDC(NDS)-0833, 2021). A site's number counts its element's sites in the structure's order.", "Spin–orbit coupling is left out, which can move the gradients at and beside In. In our tests it moved some heavy elements' by next to nothing, and Bi's in Bi₂Se₃ by over half.", "At Ca, In1 and In2, a coarser mesh of k-points may change the gradient by up to a quarter, or by 0.04 × 10²¹ V/m² where it is small."], "values": {"sites": {"Ca": {"Vzz_1e21_V_per_m2": 1.11, "asymmetry": 0.15, "isotope": "43Ca", "quadrupole_coupling_size_MHz": 1.09, "highest_NQR_line_MHz": 0.234}, "In1": {"Vzz_1e21_V_per_m2": 5.53, "asymmetry": 0.27, "isotope": "115In", "quadrupole_coupling_size_MHz": 103, "highest_NQR_line_MHz": 17.1}, "In2": {"Vzz_1e21_V_per_m2": 3.95, "asymmetry": 0.54, "isotope": "115In", "quadrupole_coupling_size_MHz": 73.8, "highest_NQR_line_MHz": 12.0}, "Ga": {"Vzz_1e21_V_per_m2": -2.15, "asymmetry": 0.08, "Vzz_axis": "along b (towards a neighbouring Ga)", "isotope": "69Ga", "quadrupole_coupling_size_MHz": 8.91, "highest_NQR_line_MHz": 4.46}}}, "structure": {"cell": {"a": 4.707, "b": 16.598, "c": 4.423}, "sites": [["Ca", "2a", 0, 0, 0], ["In", "4i", 0, 0.3176, 0], ["In", "4j", 0, 0.1725, 0.5], ["Ga", "4j", 0, 0.4265, 0.5]], "relaxed_in": "r²SCAN", "starting_structure": "a calculated one from the Alexandria database"}, "ground_state": {"method": "r²SCAN", "program": "dft", "energy_above_hull_meV_per_atom": 99, "magnetic_order": "none"}, "notes_on_the_results": {"notes": ["By Löwdin's projections, Ga's p orbital along the axis of Vzz holds 0.75 electrons, and the two across it 0.78 each on average. These counts move charge from anions to cations, so they compare only between sites with like neighbours, and to about 0.03 electron. In our tests an imbalance of under 0.2 electron followed the gradient poorly."]}, "run_times": {"this_property": ["r²SCAN single point with electric field gradients, 2 runs (7 atoms): 13 s (1,188 k-points) and 38 s (2,400 k-points) on 16 vCPUs (Intel Xeon).", "r²SCAN single point (7 atoms, 480 k-points): 28 s on 4 vCPUs (Intel Xeon).", "Together these used 15 vCPU-minutes."]}}